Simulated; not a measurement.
{"formula": "Cs3YBi2", "space_group": "Ibam", "property": "relaxed structure and formation energy", "method": {"name": "r²SCAN+rVV10", "program": "our DFT code"}, "notes": ["A learned potential took the relaxation's first steps, and DFT finished it. No distortion of lower symmetry was looked for, except any that an order of spins or orbitals brings, so the crystal may be unstable against one.", "The values with spin–orbit coupling rest on a further run, with no atom moved. All the others leave it out. In our tests on six compounds, our DFT code and VASP differed by 0.01 eV per atom on average in the coupling's effect on the formation energy.", "The hull is built from a list of measured and predicted phases of these elements, in the same method. Most of those were relaxed by a learned potential and then loosely by DFT, which in a few left the potential's cell as it was.", "In our tests the cohesive energies of 22 transition metals missed by 0.4 eV per atom on average, and a compound carries its elements' errors in proportion.", "Without spin–orbit coupling, which lowers free atoms of Tl, Pb, Bi and Po, the cohesive energy is too high.", "A label such as Cs1 counts that element's sites, in the structure's order.", "The formation energy is relative to bcc Cs, hcp Y (ferromagnetic in r²SCAN+rVV10, unlike the real metal; the moments lower that metal by about 40 meV per Y atom) and rhombohedral Bi.", "Our list of phases has no other structure of this formula, so none was compared.", "Its two gaps alone don't show whether spin–orbit coupling has inverted the bands.", "Without spin–orbit coupling, the gap in r²SCAN+rVV10 of a compound of Pb, Bi or Po can be far wider than the real one, as it is in PbTe and Bi₂Te₃.", "With spin–orbit coupling a gap in r²SCAN+rVV10 is usually too narrow, unless the bands are inverted, so it needn't be nearer the real one than the gap without."], "values": {"formation_energy_eV_per_atom": -0.729, "energy_above_hull_meV_per_atom": 10, "cohesive_energy_eV_per_atom": 2.69, "band_gap_eV": 0.78, "gap_is_direct": true, "least_direct_gap_eV": 0.78, "density_g_per_cm3": 4.89, "volume_Å3_per_atom": 51.29, "magnetic_order": "none", "formation_energy_with_spin_orbit_eV_per_atom": -0.716, "band_gap_with_spin_orbit_eV": 0.56, "least_direct_gap_with_spin_orbit_eV": 0.56, "dimensions_of_bonding": 3, "is_polar": false, "nearest_neighbours_Å": {"Y–Bi": 3.1, "Cs–Bi": 3.85}, "neighbours": {"Cs1": "4 Bi at 3.85 Å and 6 Cs (2 at 3.93 and 4 at 4.43 Å)", "Cs2": "4 Bi (1 at 3.87, 1 at 4.05 and 2 at 4.20 Å), 2 Y at 4.24 Å and 4 Cs (2 at 4.43 and 2 at 4.61 Å) [1 more Bi at 4.83 Å]", "Y": "4 Bi at 3.10 Å, 2 Y at 3.93 Å and 4 Cs at 4.24 Å", "Bi": "2 Y at 3.10 Å (79° apart) and 6 Cs at 3.85 to 4.20 Å [1 more Cs at 4.83 Å]"}, "lowest_mixture_of_other_formulas": [{"formula": "Cs3Bi", "space_group": "Fm-3m", "share_of_atoms": 0.667, "formation_energy_eV_per_atom": -0.538, "structure_is_from": "the Materials Project"}, {"formula": "YBi", "space_group": "Fm-3m", "share_of_atoms": 0.333, "formation_energy_eV_per_atom": -1.141, "structure_is_from": "the Materials Project"}], "energy_above_that_mixture_meV_per_atom": 10}, "structure": {"cell": {"a": 9.098, "b": 17.22, "c": 7.857}, "sites": [["Cs", "4a", 0, 0, 0.25], ["Cs", "8j", 0.2296, 0.3189, 0], ["Y", "4b", 0.5, 0, 0.25], ["Bi", "8j", 0.1871, 0.5984, 0]], "relaxed_in": "r²SCAN+rVV10", "before_relaxation": {"source": "a guess, made by putting other elements into another crystal's structure, and relaxing or resizing it with learned potentials", "space_group": "Ibam", "cell": {"a": 9.018, "b": 17.489, "c": 7.88}, "sites": [["Cs", "4a", 0, 0, 0.25], ["Cs", "8j", 0.235, 0.3195, 0], ["Y", "4b", 0.5, 0, 0.25], ["Bi", "8j", 0.1902, 0.5989, 0]]}}, "notes_on_the_results": {"notes": ["The relaxed crystal is itself among the listed phases, one built by analogy with a form of Cs₃InBi₂.", "No moments survive from a start with parallel spins.", "The band gap is direct, at Γ."], "on_the_method": {"known_error": "On compounds with a large volume per atom in our tests, it missed measured formation enthalpies by 0.06 eV per atom and volumes by 1.7% on average. Its competing phases and elements may have used any of our builds. Put on one zero, their energies agreed within 0.13 meV per atom in nine of ten, but about one magnetic run in fifty ended in another state."}}, "run_times": {"relaxation_and_ground_state": ["The learned potential PET-MAD, first guess at the structure, which DFT may not use (12 atoms): 9 s on 4 vCPUs (AMD EPYC).", "Our DFT code, r²SCAN+rVV10 single point, 2 runs (12 atoms): 11 s (24 k-points) and 18 s (16 k-points, spin-polarised) on 4 vCPUs (Intel Xeon).", "Our DFT code, r²SCAN+rVV10 single point (12 atoms, 96 k-points): 7 s on 16 vCPUs (Intel Xeon).", "Our DFT code, r²SCAN+rVV10 relaxation, 2 runs (12 atoms): 8 s (72 k-points, 2 steps) and 14 s (32 k-points, 6 steps) on 16 vCPUs (Intel Xeon).", "Our DFT code, r²SCAN+rVV10 single point with band energies (12 atoms, 48 k-points, bands at 60 k-points): 22 s on 16 vCPUs (Intel Xeon).", "Our DFT code, r²SCAN+rVV10 single point with band energies (12 atoms, 48 k-points, bands at 4 k-points): 13 s on 4 vCPUs (Intel Xeon).", "Our DFT code, r²SCAN+rVV10+SOC single point with band energies, 2 runs (12 atoms, 24 k-points): 19 s (with a search for the band edges over many further k-points) and 20 s (bands at 8 k-points) on 16 vCPUs.", "Together these used 27 vCPU-minutes."]}}